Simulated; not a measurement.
{"formula": "Ni3Pt4Zn2", "space_group": "C2/m", "property": "magnetic ground state among collinear orders", "method": {"name": "r²SCAN", "program": "dft", "known_error": "On metals of V to Ni other than oxides and halides in our tests, it told rightly whether a magnet has a net moment or is an antiferromagnet in 82 of 96, made strong magnets' net moments 14% too large on average, and gave moments to 13 of 22 that have no magnetic order. Its competing phases and elements may have used any of our builds. Put on one zero, their energies agreed within 0.13 meV per atom in nine of ten, but about one magnetic run in fifty ended in another state."}, "notes": ["The moments are spins alone, and a site's is that within a sphere whose radius is about 0.4 of its atom's shortest bond.", "A label such as Ni1 counts that element's sites, in the structure's order.", "The values with spin–orbit coupling rest on a further run, with no atom moved and the spins started along c. All the others leave it out.", "Moments that are too large can reverse the polarisation's sign, as they do in iron.", "In our tests r²SCAN made most magnetic metals' net moments too large, a few by over half. A weak moment can be several times too large, and even a large one may not be real."], "caution": "Some of these results are doubtful; see the notes after them.", "values": {"magnetic_order": "ferromagnetic", "kind_of_order_is_decided_in_this_method": true, "net_moment_μB_per_formula_unit": 2.73, "magnetisation_T": 0.26, "site_moments_μB": {"Ni1": 0.95, "Ni2": 0.71, "Pt1": 0.16, "Pt2": 0.15}, "spin_polarisation_at_fermi_level_percent": -41, "with_spin_orbit": {"sizes_of_spin_moments_μB": {"Ni": {"from": 0.71, "to": 0.93}, "Pt": 0.16}, "net_spin_moment_μB_per_formula_unit": 2.71}, "without_it_on_the_same_k_points": {"sizes_of_spin_moments_μB": {"Ni": {"from": 0.72, "to": 0.96}, "Pt": 0.15}, "net_spin_moment_μB_per_formula_unit": 2.75}, "list_of_orders": [{"order": "parallel spins", "energy_meV_per_magnetic_atom": 0}, {"order": "spins opposed in none of the Ni2–Ni2 pairs at 2.54 Å, half at 2.65 Å and all of the Ni1–Ni2 pairs at 3.90 Å", "energy_meV_per_magnetic_atom": 26}, {"order": "spins opposed in none of the Ni2–Ni2 pairs at 2.54 Å, 1/4 at 2.65 Å and none of the Ni1–Ni2 pairs at 3.90 Å", "energy_meV_per_magnetic_atom": 26}, {"order": "spins opposed in all of the Ni2–Ni2 pairs at 2.54 Å, none at 2.65 Å and none of the Ni1–Ni2 pairs at 3.90 Å (0.5 to 1.0 μB on Ni)", "energy_meV_per_magnetic_atom": 40}]}, "structure": {"cell": {"a": 8.184, "b": 3.832, "c": 7.953, "beta": 105.45}, "sites": [["Ni", "2a", 0, 0, 0], ["Ni", "4i", 0.339, 0, 0.4512], ["Pt", "4i", 0.0107, 0, 0.3355], ["Pt", "4i", 0.3379, 0, 0.1117], ["Zn", "4i", 0.3254, 0, 0.7718]], "relaxed_in": "r²SCAN", "starting_structure": "a calculated one from the Alexandria database"}, "ground_state": {"method": "r²SCAN", "program": "dft", "energy_above_hull_meV_per_atom": 46}, "notes_on_the_results": {"notes": ["By their coarse meshes of k-points, the list's energies can be several meV off.", "The polarisation is averaged over about 0.1 eV, and is negative since it favours the minority spin.", "This is the lowest state found from 15 collinear starts. The list's distances and energies, per Ni, are from rougher runs with fewer k-points, on the structure relaxed from parallel spins. With the two compared states relaxed and with the full k-points, the best other state lies 29 meV per Ni higher. The list leaves out further states, from +35 up."]}}